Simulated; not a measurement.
{"formula": "NbPt3", "space_group": "Pmmn", "property": "lattice thermal conductivity", "of": {"temperature_K": 300}, "method": {"name": "the phonons' Boltzmann equation with three-phonon, four-phonon and isotope scattering but none by electrons, and wave-like tunnelling between branches, on forces from r²SCAN", "program": "The DFT code, phono3py 4.13 and FourPhonon 1.3, with our own scripts for the force constants", "known_error": "In our test on six metals, against the lattice's part in published calculations that have the electrons' scattering, three came within 15% and three were about 2 to 4 times too high, and four carbides and nitrides that we checked for their high values were 4 to 9 times too high."}, "notes": ["Its metals are perfectly ordered here, and a real alloy of them may not be. The conductivity is the ordered model's. Scattering by disorder is left out, so the disordered alloy's may be several times lower, above all where it mixes unlike masses.", "The conductivity is a mean over directions, for the perfect lattice as it is at 0 K, whether or not that survives to this temperature.", "The force constants were fitted to the forces in 140 randomly displaced supercells, without the long-range forces of Born charges, which need a gap.", "In r²SCAN the crystal has no gap, or one of under 0.1 eV. Heat that electrons carry, which is most of a good metal's, is left out, and so is their scattering of phonons. In our test, InAs, InSb and black phosphorus, whose calculated gaps are under 0.1 eV, came within 13% of their measured conductivities. Cu, TiC and θ-TaN came within 15% of the lattice's part in published calculations that have that scattering, but W was 4 times as high. Al was about 2 to 3.5 times as high as published even without it. TiN, HfN, TaC and NbC, which were checked for their high values, were 4 to 9 times as high as published lattice parts.", "The strongest bonds set the cubic forces' share, which says little of a loosely held atom.", "The carriers' medians are weighted by the heat that each mode carries, and that of the free path needn't be the product of the other two. These medians follow whichever modes still carry the heat, so more scattering can raise them.", "Branches are counted from the lowest at each wavevector.", "The phonons' mesh has 1,573 wavevectors, and a listed mode's share of the heat is that of all its equivalent wavevectors together. The modes nearest Γ also stand for the longer waves that the mesh misses, so their shares, and those of the lowest frequencies, depend on the mesh.", "Tunnelling between branches is in the conductivity, and is left out of the shares of the heat and of the medians. Tunnelling isn't calculated again for any figure in grains, with one isotope or without four-phonon scattering.", "The grains' walls are taken to scatter every phonon.", "The heat capacity and the diffusivity too are the vibrations' alone.", "The supercells' electrons are smeared by 0.2 eV, which weakens any anomaly that comes from the Fermi surface.", "Wavevectors q are in the reciprocal axes of the conventional cell.", "The values leave out spin–orbit coupling."], "structure": {"origin_choice": 2, "cell": {"a": 4.59, "b": 5.566, "c": 4.899}, "sites": [["Nb", "2a", 0.25, 0.25, 0.1582], ["Pt", "2b", 0.25, 0.75, 0.1592], ["Pt", "4e", 0.25, 0.5001, 0.665]], "relaxed_in": "r²SCAN", "starting_structure": "a calculated one from the Materials Project"}, "values": {"conductivity_W_per_m_K": 4.8, "conductivity_by_axis_W_per_m_K": {"a": 4.8, "b": 5.4, "c": 4.2}, "isotopically_pure_conductivity_W_per_m_K": 4.8, "conductivity_in_100_nm_grains_W_per_m_K": 3.6, "lattice_thermal_diffusivity_mm2_per_s": 1.9, "isochoric_heat_capacity_MJ_per_m3_K": 2.55, "heat_carriers": {"median_free_path_nm": 16, "median_speed_km_per_s": 2.0, "median_lifetime_ps": 7.9, "percent_of_heat_capacity_that_carries_half_the_heat": 2.2}, "frequency_below_which_heat_is_carried_cm-1": {"50%": 63, "90%": 133}, "percent_of_heat_by_frequency_cm-1": {"0 to 40": 27, "40 to 60": 18, "60 to 80": 20, "80 to 100": 11, "100 to 120": 9, "120 to 140": 7, "140 to 160": 4, "over 160": 4}, "percent_of_heat_by_branch": {"1": 19, "2": 18, "3": 27, "4": 5, "5": 3, "6": 2, "7 to 24": 26}, "modes_that_carry_the_most_heat": [{"branch": 3, "at": "q = (1/13, 1/11, 1/11)", "equivalent_wavevectors": 8, "frequency_cm-1": 45, "speed_km_per_s": 4.3, "lifetime_ps": 23, "percent_of_heat": 2.2}, {"branch": 3, "at": "q = (0, 1/11, 0)", "equivalent_wavevectors": 2, "frequency_cm-1": 27, "speed_km_per_s": 4.8, "lifetime_ps": 56, "percent_of_heat": 2.1}, {"branch": 3, "at": "q = (0, 1/11, 1/11)", "equivalent_wavevectors": 4, "frequency_cm-1": 39, "speed_km_per_s": 4.5, "lifetime_ps": 34, "percent_of_heat": 2.0}, {"branch": 3, "at": "q = (1/13, 1/11, 0)", "equivalent_wavevectors": 4, "frequency_cm-1": 35, "speed_km_per_s": 4.3, "lifetime_ps": 38, "percent_of_heat": 2.0}, {"branch": 3, "at": "q = (0, 0, 1/11)", "equivalent_wavevectors": 2, "frequency_cm-1": 30, "speed_km_per_s": 4.7, "lifetime_ps": 42, "percent_of_heat": 1.7}, {"branch": 3, "at": "q = (1/13, 0, 0)", "equivalent_wavevectors": 2, "frequency_cm-1": 27, "speed_km_per_s": 4.7, "lifetime_ps": 45, "percent_of_heat": 1.6}, {"branch": 3, "at": "q = (1/13, 0, 1/11)", "equivalent_wavevectors": 4, "frequency_cm-1": 39, "speed_km_per_s": 4.5, "lifetime_ps": 26, "percent_of_heat": 1.5}, {"branch": 3, "at": "q = (1/13, 2/11, 1/11)", "equivalent_wavevectors": 8, "frequency_cm-1": 62, "speed_km_per_s": 4.1, "lifetime_ps": 16, "percent_of_heat": 1.2}], "heat_capacity_weighted_anharmonic_linewidth_percent_of_frequency": 1.1, "cubic_forces_at_classical_thermal_displacements_percent_of_harmonic": 16, "four_phonon_percent_of_heat_carrying_phonons_scattering": 7, "tunnelling_percent_of_conductivity": 3}, "ground_state": {"method": "r²SCAN", "program": "dft", "energy_above_hull_meV_per_atom": 0, "magnetic_order": "none"}, "notes_on_the_results": {"notes": ["The conductivity would be 9% higher without four-phonon scattering, and 2% lower in the relaxation-time approximation.", "Our own correction for the longest sound waves, which phono3py's mesh samples poorly, gives 8% of the conductivity.", "A separate calculation of its harmonic spectrum, by frozen waves, found no imaginary mode at its own wavevectors."]}, "run_times": {"this_property": ["Drawing of randomly displaced supercells: 1 s on 4 vCPUs (AMD EPYC).", "r²SCAN single point, 144 runs: from 17 s (24 atoms, 48 k-points) to 77 s (40 atoms, 80 k-points) on 16 vCPUs, summing to 84 min.", "phono3py and FourPhonon, phonon Boltzmann transport with three-phonon scattering and randomly sampled four-phonon processes, after a fit of force constants to given forces (8 atoms, 1,573 three-phonon q-points): 5.9 min on 16 vCPUs (AMD EPYC).", "Together these used 24 vCPU-hours."]}}